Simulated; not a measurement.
{"formula": "Ca2Au3Ga5", "space_group": "Ibam", "property": "relaxed structure and formation energy", "method": {"name": "r²SCAN", "program": "our DFT code", "known_error": "On alloys and other crystals with few anions or none in our tests, it missed measured formation enthalpies by 0.05 eV per atom and volumes by 1.5% on average. Its competing phases and elements may have used any of our builds. Put on one zero, their energies agreed within 0.13 meV per atom in nine of ten, but about one magnetic run in fifty ended in another state."}, "notes": ["The values with spin–orbit coupling rest on a further run, with no atom moved. All the others leave it out. In our tests on six compounds, our DFT code and VASP differed by 0.01 eV per atom on average in the coupling's effect on the formation energy.", "The hull is built from a list of measured and predicted phases of these elements, in the same method. Most of those were relaxed by a learned potential and then loosely by DFT, which in a few left the potential's cell as it was.", "In our tests the cohesive energies of 22 transition metals missed by 0.4 eV per atom on average, and a compound carries its elements' errors in proportion.", "The states at the Fermi level are averaged over about 0.1 eV.", "A label such as Au1 counts that element's sites, in the structure's order.", "The formation energy is relative to fcc Ca, fcc Au and α-Ga.", "Our list of phases has no other structure of this formula, so none was compared."], "values": {"formation_energy_eV_per_atom": -0.585, "energy_above_hull_meV_per_atom": 0, "cohesive_energy_eV_per_atom": 3.45, "band_gap_eV": 0.0, "states_at_fermi_level_per_eV_per_atom": 0.38, "unenhanced_sommerfeld_coefficient_mJ_per_K2_per_mol_of_atoms": 0.89, "density_g_per_cm3": 8.47, "volume_Å3_per_atom": 19.99, "magnetic_order": "none", "formation_energy_with_spin_orbit_eV_per_atom": -0.604, "band_gap_with_spin_orbit_eV": 0.0, "states_at_fermi_level_with_spin_orbit_per_eV_per_atom": 0.38, "dimensions_of_bonding": 3, "is_polar": false, "nearest_neighbours_Å": {"Au–Ga": 2.5, "Ga–Ga": 2.6, "Ca–Ga": 3.23}, "neighbours": {"Ca": "10 Ga at 3.23 to 3.49 Å and 6 Au at 3.24 to 3.51 Å", "Au1": "6 Ga (4 at 2.61 and 2 at 2.94 Å), 2 Au at 3.03 Å and 4 Ca at 3.51 Å [distorted cuboctahedron]", "Au2": "5 Ga (1 at 2.50, 2 at 2.61 and 2 at 2.62 Å) and 4 Ca (1 at 3.24, 1 at 3.25 and 2 at 3.27 Å)", "Ga1": "4 Au at 2.61 Å, 4 Ga (2 at 3.03 and 2 at 3.04 Å) and 4 Ca at 3.46 Å [distorted cuboctahedron]", "Ga2": "5 Ga (2 at 2.60, 2 at 3.03 and 1 at 3.04 Å), 3 Au (2 at 2.62 and 1 at 2.94 Å) and 4 Ca at 3.49 Å [distorted cuboctahedron]", "Ga3": "3 Au (1 at 2.50 and 2 at 2.61 Å), 2 Ga at 2.60 Å and 4 Ca (1 at 3.23, 1 at 3.24 and 2 at 3.28 Å)"}, "lowest_mixture_of_other_formulas": [{"formula": "CaAuGa3", "space_group": "Cmcm", "share_of_atoms": 0.5, "formation_energy_eV_per_atom": -0.56, "structure_is_by_analogy": true}, {"formula": "CaAu2Ga2", "space_group": "P4/nmm", "share_of_atoms": 0.5, "formation_energy_eV_per_atom": -0.605, "structure_is_by_analogy": true}], "energy_above_that_mixture_meV_per_atom": -3}, "structure": {"cell": {"a": 11.044, "b": 11.96, "c": 6.052}, "sites": [["Ca", "8j", 0.2524, 0.1249, 0], ["Au", "4a", 0, 0, 0.25], ["Au", "8j", 0.1353, 0.3737, 0], ["Ga", "4b", 0.5, 0, 0.25], ["Ga", "8g", 0, 0.2462, 0.25], ["Ga", "8j", 0.138, 0.8763, 0]], "relaxed_in": "r²SCAN", "before_relaxation": {"source": "a calculated one from the Alexandria database", "space_group": "Ibam", "cell": {"a": 11.447, "b": 11.905, "c": 6.064}, "sites": [["Ca", "8j", 0.2496, 0.1244, 0], ["Au", "4a", 0, 0, 0.25], ["Au", "8j", 0.1399, 0.3747, 0], ["Ga", "4b", 0.5, 0, 0.25], ["Ga", "8g", 0, 0.2483, 0.25], ["Ga", "8j", 0.1384, 0.8748, 0]]}}, "notes_on_the_results": {"notes": ["DFT reaches this structure both by itself and after a learned potential has taken the relaxation's first steps. No distortion of lower symmetry was looked for, except any that an order of spins or orbitals brings, so the crystal may be unstable against one.", "The relaxed crystal is itself among the listed phases, one from Alexandria.", "No lower state came from starting with parallel spins."]}, "run_times": {"relaxation_and_ground_state": ["The learned potential PET-MAD, first guess at the structure, which DFT may not use (20 atoms): 15 s on 4 vCPUs (AMD EPYC).", "Our DFT code, r²SCAN single point, 3 runs (20 atoms): from 34 s (24 k-points, spin-polarised) to 42 s (32 k-points, spin-polarised) on 4 vCPUs (Intel Xeon), summing to 1.9 min.", "Our DFT code, r²SCAN single point, 3 runs (20 atoms): from 9 s (96 k-points, spin-polarised, light settings) to 18 s (256 k-points) on 16 vCPUs (AMD EPYC), summing to 37 s.", "Our DFT code, r²SCAN relaxation, 4 runs (20 atoms): from 8 s (45 k-points, 4 steps) to 34 s (256 k-points, 5 steps) on 16 vCPUs, summing to 87 s.", "Our DFT code, r²SCAN single point with band energies (20 atoms, 144 k-points, bands at 117 k-points): 21 s on 16 vCPUs (AMD EPYC).", "Our DFT code, r²SCAN single point with density of states (20 atoms, 45 k-points, 360-point k-mesh for the density of states): 11 s on 16 vCPUs (AMD EPYC).", "Our DFT code, r²SCAN+SOC single point with density of states (20 atoms, 45 k-points, 360-point k-mesh for the density of states): 84 s on 16 vCPUs (Intel Xeon).", "Together these used 73 vCPU-minutes."]}}